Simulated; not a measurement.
{"material": "amorphous HfAl₂O₅", "defect": "interstitial Co", "method": "These results are calculated by density functional theory, in the hybrid HSE06 unless a key names another functional. The film is modelled by 6 periodic cells, with no surface, which were chosen from 8 for a low energy and a wide gap. First the learned potential PET-MAD-S 1.6 quenched them from the melt at about 70 K/ps, with springs to keep hot anions from pairing. r²SCAN then aged each by keeping whichever of over 100 local disturbances lowered it, and r²SCAN+rVV10 relaxed it to zero stress. Plain r²SCAN then relaxed its atoms once more. Each site is a random hollow of a cell. The film only relaxes about the defect, and isn't melted or annealed with it, so an impurity that was there during growth may be bonded otherwise. The search can move the defect by a bond or more, and to another place at each charge. Our plane-wave PAW DFT code relaxed each charge at fixed volume and spin, first in r²SCAN (500 eV) from distorted starts and from the neighbouring charges' structures, and then in HSE06 (450 eV) from the best of those, and at some sites also from the bond that two holes make in the cell with nothing added, at the k-point (¼, ¼, ¼), with Γ too for the band edges. Spin–orbit coupling and zero-point motion are left out. Charged cells have Kumagai and Oba's correction, and vertical levels that of Gake et al., both in our own code, with the film's dielectric constants from perturbation theory in r²SCAN, at Γ in one to three of its cells. A carrier that is trapped away from the defect gets a point charge of its own, even in a neutral cell. Where such a neutral has one pair and no spin, the defect's point charge is shifted by the dipole of the ions' moves. With a distant carrier the correction is rough, and can be off by more than the error stated below.", "known_error": "In our tests, mostly on vacancies, H and main-group guests in oxides and nitrides, a site's thermodynamic level in HSE06 moved by 0.05 eV in VASP at the same structures (root mean square), by 0.2 in a cell four times as large, and by 0.2 with 60% more starts, which moved a mean of six sites by 0.1. Most hardly moved, and a few by 1 eV or more. Those starts moved HSE06's vertical levels by 0.4 eV, and formation energies in both HSE06 and r²SCAN by 0.2, apart from two sites in Si₃N₄. Where we compared them, HSE06's gaps of such cells lay from about 1.5 eV under measured ones (SiO₂ and AlN) to about 1 over (Nb₂O₅), so whether a level near an edge is in a real film's gap isn't settled.", "check_against_measurements": "In HSE06, eleven vertical levels in amorphous oxides were 0.9 eV from measured absorption, photoemission and detrapping energies (root mean square), which misses our bar of 0.6, though an absorption also has the attraction that these leave out. The error in a change was 1.2 eV, against 2.1 for predicting none. HSE06's thermodynamic levels in two silicate glasses failed against redox potentials in melts: under 80% of pairs were in order, and changes were worse than predicting none. A melt compensates each charge and these cells don't, and the errors follow the defect's charge, by about 1 eV for each unit.", "definitions": "A level is the Fermi level at which two relaxed charges are equal in energy, whatever barrier lies between them. A vertical level keeps the atoms of its first charge, and has no attraction between electron and hole. Each method's edges are its own highest filled and lowest empty levels of the same cell with nothing added. They can be tail states, and they and the film's own traps can lie on the miscoordinated atoms that a fast quench leaves. U is the level at which a charge gains an electron less that at which it loses one. It is given only at sites where every carrier is on or beside the defect, and the spin on the Co changes in both steps with no bond between anions made or broken, so its mean needn't be the difference of the mean levels. A carrier counts as spread if under about half of it lies in a sphere of 15 atoms' volume. So small a cell can't hold a shallow, hydrogen-like state. A state with no unpaired electron is spin-restricted. Each method has its own state of each charge, which is the lowest that it found before any correction, except that one with a spread carrier has to be 0.7 eV lower to count, and one with a carrier trapped elsewhere 0.5 eV. Charges that weren't tried can be lower, as the film itself can trap further carriers. A bond is any contact within 0.45 Å of the covalent radii's sum that no third atom bridges at over 80°. But two cations, or two anions, that have two N or O neighbours in common count as bonded only if they share a filled orbital near the gap. Formation energies have the Fermi level at the method's own valence edge, and exchange atoms with fcc Co. They leave out what the glass itself gained, where undoing the defect shows a gain. If the Co held all the change, its formal valence would be the charge. An atom's spin or share is that in its Voronoi cell. Where a state lists contacts between the film's cations, two that have an N or O neighbour in common appear only if they share a filled orbital near the gap. A real bond can be missing from that list.", "charges_tried": ["+4", "+3", "+2", "+1", "0"], "site": "6 of 6", "place_angstrom": [9.59, 9.99, 10.34], "the_host_cells_atoms_by_number_of_bonds_in_r2scan": {"Al": {"4": 12, "5": 16}, "Hf": {"5": 1, "6": 6, "7": 6, "8": 1}, "O": {"2": 1, "3": 59, "4": 10}}, "structure_before_relaxing_made_from_the_r2scan_host": {"lattice_angstrom": [[10.791, 0.1, -0.042], [0.098, 10.955, 0.252], [-0.041, 0.252, 10.757]], "positions_angstrom": {"Al1": [6.26, 1.24, 0.0], "Al2": [2.2, 8.17, 2.0], "Al3": [8.25, 2.68, 8.55], "Al4": [1.73, 4.39, 8.65], "Al5": [5.03, 7.85, 1.93], "Al6": [6.22, 3.87, 6.17], "Al7": [8.32, 8.06, 10.44], "Al8": [5.21, 2.36, 2.54], "Al9": [2.79, 6.66, 9.93], "Al10": [5.79, 10.55, 2.61], "Al11": [7.37, 8.32, 4.0], "Al12": [9.44, 3.88, 0.47], "Al13": [7.8, 1.38, 5.52], "Al14": [8.97, 5.98, 2.09], "Al15": [10.79, 7.15, 8.44], "Al16": [3.87, 10.4, 11.01], "Al17": [1.21, 5.73, 1.28], "Al18": [8.58, 11.52, 2.58], "Al19": [5.78, 8.23, 9.68], "Al20": [8.44, 5.61, 4.8], "Al21": [10.71, 4.69, 6.47], "Al22": [3.26, 4.06, 3.18], "Al23": [4.01, 8.1, 4.74], "Al24": [6.09, 8.08, 6.47], "Al25": [4.8, 5.66, 8.22], "Al26": [1.66, 9.48, 9.8], "Al27": [0.92, 7.46, 5.62], "Al28": [5.47, 5.59, 3.84], "Hf29": [10.23, 8.89, 2.64], "Hf30": [9.37, 9.44, 5.95], "Hf31": [7.17, 10.64, 8.34], "Hf32": [10.33, 0.57, 7.71], "Hf33": [10.05, 2.88, 3.55], "Hf34": [2.32, 0.38, 2.7], "Hf35": [3.43, 1.25, 8.37], "Hf36": [2.83, 5.14, 5.9], "Hf37": [5.97, 4.76, 0.58], "Hf38": [10.67, 1.09, 0.13], "Hf39": [4.91, 0.54, 5.57], "Hf40": [1.71, 1.91, 5.59], "Hf41": [2.41, 3.09, 0.57], "Hf42": [7.77, 5.65, 8.47], "O43": [0.86, 5.72, 5.5], "O44": [2.72, 6.77, 0.94], "O45": [7.21, 1.45, 9.35], "O46": [5.57, 7.2, 4.8], "O47": [9.09, 5.53, 6.43], "O48": [10.81, 8.14, 6.98], "O49": [5.6, 0.9, 3.52], "O50": [2.68, 7.49, 5.71], "O51": [5.9, 4.79, 9.34], "O52": [7.29, 10.73, 6.12], "O53": [8.58, 4.13, 9.64], "O54": [1.34, 9.62, 2.91], "O55": [8.56, 1.6, 7.09], "O56": [5.67, 6.25, 2.12], "O57": [6.11, 2.66, 1.03], "O58": [10.48, 11.08, 5.95], "O59": [9.45, 4.78, 3.56], "O60": [13.15, 9.38, 0.61], "O61": [-0.23, 8.3, 4.61], "O62": [5.24, 0.49, 7.6], "O63": [3.12, 10.33, 9.27], "O64": [6.23, 6.52, 7.42], "O65": [3.43, 2.3, 2.33], "O66": [1.74, 5.21, 10.32], "O67": [4.63, 0.95, 10.21], "O68": [6.18, 8.89, 2.85], "O69": [10.48, 3.11, 5.49], "O70": [4.88, 9.38, 5.66], "O71": [2.99, 0.43, 4.6], "O72": [7.94, 4.74, 1.31], "O73": [0.72, 7.22, 2.28], "O74": [6.04, 8.93, 8.05], "O75": [3.65, 8.19, 3.02], "O76": [0.9, 1.64, 3.52], "O77": [6.84, 4.92, 4.86], "O78": [8.54, 1.55, 3.9], "O79": [2.66, 2.94, 9.29], "O80": [6.27, 2.23, 5.59], "O81": [9.27, 2.2, 1.54], "O82": [0.21, 5.32, 8.19], "O83": [8.55, 9.76, 3.69], "O84": [9.18, 7.19, 9.13], "O85": [7.08, 11.22, 1.61], "O86": [5.12, 3.91, 3.25], "O87": [10.29, 5.37, 1.04], "O88": [3.62, 1.88, 6.47], "O89": [7.38, 3.86, 7.48], "O90": [9.89, 10.69, 1.68], "O91": [5.02, 8.71, 0.38], "O92": [1.57, 3.71, 6.96], "O93": [3.66, 5.63, 4.08], "O94": [1.4, 7.78, 9.37], "O95": [8.26, 6.88, 3.54], "O96": [2.59, 3.49, 4.71], "O97": [9.1, 9.95, 7.92], "O98": [0.3, 10.55, 9.79], "O99": [7.71, 8.2, 5.74], "O100": [4.42, 7.06, 9.39], "O101": [9.05, 7.74, 1.29], "O102": [0.27, 3.23, 10.95], "O103": [1.8, 1.01, 0.75], "O104": [1.81, 4.34, 2.19], "O105": [6.94, 6.92, 10.24], "O106": [2.96, 5.63, 8.12], "O107": [7.37, 9.47, 10.03], "O108": [9.83, 1.94, 9.12], "O109": [1.49, 0.99, 7.46], "O110": [4.17, 10.64, 2.01], "O111": [4.07, 4.28, 0.65], "O112": [4.7, 4.6, 6.67], "Co113": [9.59, 9.99, 10.34]}}, "gap_in_hse06_ev": 5.51, "gap_in_r2scan_ev": 4.44, "levels": [{"charges": "+4/+3", "above_valence_edge_in_hse06_ev": -0.54, "below_conduction_edge_in_hse06_ev": 6.05, "above_valence_edge_in_r2scan_ev": -0.79, "notes_on_hse06": ["Here it lies below the valence edge, so charge +4 is at best metastable."]}, {"charges": "+3/+2", "above_valence_edge_in_hse06_ev": 0.83, "below_conduction_edge_in_hse06_ev": 4.68, "above_valence_edge_in_r2scan_ev": 0.68}, {"charges": "+2/+1", "above_valence_edge_in_hse06_ev": 3.01, "below_conduction_edge_in_hse06_ev": 2.5, "above_valence_edge_in_r2scan_ev": 1.86}, {"charges": "+1/0", "above_valence_edge_in_hse06_ev": 4.29, "below_conduction_edge_in_hse06_ev": 1.22, "above_valence_edge_in_r2scan_ev": 3.13}], "vertical_levels": [{"from_charge": "+4", "to_charge": "+3", "above_valence_edge_in_hse06_ev": 0.57, "below_conduction_edge_in_hse06_ev": 4.94}, {"from_charge": "+3", "to_charge": "+2", "above_valence_edge_in_hse06_ev": 2.42, "below_conduction_edge_in_hse06_ev": 3.09}, {"from_charge": "+2", "to_charge": "+1", "above_valence_edge_in_hse06_ev": 4.39, "below_conduction_edge_in_hse06_ev": 1.12}, {"from_charge": "+1", "to_charge": "+2", "above_valence_edge_in_hse06_ev": 1.19, "below_conduction_edge_in_hse06_ev": 4.32}, {"from_charge": "+1", "to_charge": "0", "above_valence_edge_in_hse06_ev": 5.29, "below_conduction_edge_in_hse06_ev": 0.22}, {"from_charge": "0", "to_charge": "+1", "above_valence_edge_in_hse06_ev": 3.23, "below_conduction_edge_in_hse06_ev": 2.28}], "u_by_charge_in_hse06_ev": {"+3": 1.37, "+2": 2.18, "+1": 1.27}, "states_in_hse06": [{"charge": "+4", "unpaired_electrons": 3, "carriers": "on or beside the defect", "formation_energy_in_r2scan_ev": -1.67, "correction_included_in_hse06_ev": 2.76, "bonds_of_the_added_Co": "O at 1.67, O at 1.73, O at 1.79, O at 1.80 Å", "atoms_with_most_spin": [{"atom": "Co113", "spin": 2.2}, {"atom": "O90", "spin": 0.42, "from_the_added_atom_angstrom": 1.7, "bonds": "Co at 1.67, Hf at 2.25, Hf at 2.36 Å"}, {"atom": "O107", "spin": 0.21, "from_the_added_atom_angstrom": 1.7, "bonds": "Co at 1.73, Al at 1.83, Hf at 2.41 Å"}], "other_minima": [{"uncorrected_energy_over_this_in_hse06_ev": -0.44, "unpaired_electrons": 1, "carriers": "some trapped elsewhere in the film"}, {"uncorrected_energy_over_this_in_hse06_ev": -0.4, "unpaired_electrons": 3, "carriers": "some trapped elsewhere in the film"}, {"uncorrected_energy_over_this_in_hse06_ev": 0.31, "unpaired_electrons": 5, "carriers": "some trapped elsewhere in the film"}], "unpaired_electrons_tried_in_either_method": [1, 3, 5], "starts": {"HSE06": 4, "r²SCAN": 27}, "largest_force_ev_per_angstrom": 0.021, "relaxed_positions_of_atoms_that_moved_over_0.15_angstrom": {"Al7": [8.36, 7.79, 10.63], "Al9": [2.72, 6.43, 9.94], "Al10": [5.66, 10.51, 2.54], "Al11": [7.2, 8.19, 4.12], "Al12": [9.25, 4.12, 0.51], "Al14": [9.01, 5.99, 2.29], "Al15": [10.79, 6.99, 8.41], "Al18": [8.22, 11.21, 2.98], "Al19": [5.62, 8.08, 9.68], "Al20": [8.39, 5.49, 4.88], "Al24": [6.05, 8.16, 6.63], "Al26": [1.88, 9.27, 9.54], "Hf31": [7.12, 10.79, 8.29], "Hf32": [10.41, 0.79, 7.43], "Hf38": [10.5, 1.01, 0.38], "Hf40": [1.87, 2.01, 5.5], "Hf41": [2.62, 3.14, 0.54], "O48": [10.7, 8.02, 6.96], "O54": [1.35, 9.72, 2.71], "O58": [10.17, 11.13, 5.84], "O60": [13.19, 9.34, 0.4], "O63": [3.25, 10.28, 9.12], "O66": [1.58, 4.99, 10.35], "O72": [7.91, 4.86, 1.39], "O74": [6.18, 9.0, 8.28], "O78": [8.4, 1.62, 3.86], "O79": [2.55, 2.84, 9.29], "O81": [9.67, 0.1, 1.98], "O82": [0.19, 5.17, 8.16], "O83": [8.44, 9.62, 3.83], "O84": [9.21, 7.06, 9.22], "O86": [5.16, 4.0, 3.1], "O90": [10.46, 9.73, 0.39], "O94": [1.43, 7.58, 9.27], "O95": [8.22, 6.81, 3.71], "O96": [2.72, 3.58, 4.67], "O98": [0.48, 10.16, 8.95], "O99": [7.66, 8.22, 5.89], "O101": [8.98, 7.67, 1.49], "O102": [-1.01, 2.81, 12.13], "O103": [1.57, 1.26, 0.8], "O106": [2.95, 5.51, 8.22], "O107": [8.06, 9.52, 10.1], "O108": [9.91, 1.8, 9.27], "O109": [1.54, 1.06, 7.3], "O111": [4.09, 4.38, 0.44], "Co113": [9.7, 9.82, 9.64]}}, {"charge": "+3", "unpaired_electrons": 2, "carriers": "on or beside the defect", "lowest_of_the_charges_tried_at_fermi_levels": "below 0.83 eV", "formation_energy_in_r2scan_ev": -2.46, "correction_included_in_hse06_ev": 1.63, "bonds_of_the_added_Co": "O at 1.75, O at 1.79, O at 1.79, O at 1.81 Å", "atoms_with_most_spin": [{"atom": "Co113", "spin": 1.82}], "other_minima": [{"uncorrected_energy_over_this_in_hse06_ev": 0.42, "unpaired_electrons": 4}], "unpaired_electrons_tried_in_either_method": [0, 2, 4], "starts": {"HSE06": 2, "r²SCAN": 27}, "largest_force_ev_per_angstrom": 0.042, "relaxed_positions_of_atoms_that_moved_over_0.15_angstrom": {"Al7": [8.34, 7.85, 10.59], "Al9": [2.71, 6.44, 9.94], "Al11": [7.21, 8.18, 4.11], "Al12": [9.25, 4.1, 0.51], "Al14": [9.0, 5.99, 2.27], "Al18": [8.24, 11.24, 3.03], "Al19": [5.63, 8.07, 9.68], "Al20": [8.4, 5.45, 4.86], "Al26": [1.86, 9.28, 9.57], "Hf29": [10.23, 9.01, 2.54], "Hf32": [10.42, 0.76, 7.46], "Hf38": [10.5, 0.93, 0.39], "Hf40": [1.85, 2.01, 5.5], "Hf41": [2.6, 3.13, 0.54], "O48": [10.71, 8.02, 6.94], "O54": [1.37, 9.71, 2.73], "O58": [10.27, 11.11, 5.84], "O60": [13.21, 9.33, 0.42], "O63": [3.25, 10.28, 9.14], "O66": [1.58, 4.99, 10.35], "O74": [6.12, 8.96, 8.24], "O78": [8.37, 1.65, 3.92], "O81": [9.75, 0.24, 2.16], "O83": [8.43, 9.62, 3.81], "O86": [5.17, 3.98, 3.1], "O90": [10.34, 9.79, 0.5], "O94": [1.42, 7.59, 9.28], "O95": [8.2, 6.78, 3.71], "O96": [2.74, 3.57, 4.68], "O98": [0.49, 10.2, 9.04], "O101": [8.95, 7.65, 1.48], "O102": [-1.01, 2.81, 12.12], "O103": [1.57, 1.23, 0.8], "O107": [7.96, 9.52, 10.06], "O108": [9.91, 1.82, 9.29], "O109": [1.55, 1.07, 7.33], "O111": [4.09, 4.35, 0.47], "Co113": [9.67, 9.85, 9.63]}}, {"charge": "+2", "unpaired_electrons": 3, "carriers": "on or beside the defect", "lowest_of_the_charges_tried_at_fermi_levels": "above 0.83 eV and below 3.01 eV", "formation_energy_in_r2scan_ev": -1.78, "correction_included_in_hse06_ev": 0.95, "bonds_of_the_added_Co": "O at 1.96, O at 2.02, O at 2.04, O at 2.14, O at 2.17 Å", "atoms_with_most_spin": [{"atom": "Co113", "spin": 2.7}], "other_minima": [{"uncorrected_energy_over_this_in_hse06_ev": 0.64, "unpaired_electrons": 1}], "unpaired_electrons_tried_in_either_method": [1, 3], "starts": {"HSE06": 2, "r²SCAN": 17}, "largest_force_ev_per_angstrom": 0.019, "relaxed_positions_of_atoms_that_moved_over_0.15_angstrom": {"Al1": [6.11, 1.33, 0.0], "Al7": [8.38, 7.96, 10.32], "Al11": [7.24, 8.17, 4.06], "Al13": [8.0, 1.16, 5.53], "Al18": [8.47, 11.9, 2.43], "Al19": [5.68, 8.11, 9.68], "Al24": [6.11, 8.18, 6.62], "Hf30": [9.3, 9.29, 6.01], "O46": [5.68, 7.24, 4.58], "O55": [8.38, 1.46, 7.26], "O58": [9.91, 11.2, 5.88], "O61": [-0.12, 8.37, 4.7], "O68": [6.26, 8.9, 2.68], "O74": [6.15, 8.96, 8.22], "O80": [6.39, 2.11, 5.59], "O83": [8.49, 9.5, 3.72], "O90": [9.62, 10.72, 1.68], "O107": [7.63, 9.57, 10.21], "O109": [1.42, 0.9, 7.32], "Co113": [7.84, 9.7, 12.15]}}, {"charge": "+1", "unpaired_electrons": 2, "carriers": "on or beside the defect", "lowest_of_the_charges_tried_at_fermi_levels": "above 3.01 eV and below 4.29 eV", "formation_energy_in_r2scan_ev": 0.07, "correction_included_in_hse06_ev": 0.33, "bonds_of_the_added_Co": "O at 1.92, O at 1.93, O at 2.18, O at 2.35 Å", "atoms_with_most_spin": [{"atom": "Co113", "spin": 1.95}], "other_minima": [{"uncorrected_energy_over_this_in_hse06_ev": 0.14, "unpaired_electrons": 2}, {"uncorrected_energy_over_this_in_hse06_ev": 0.51, "unpaired_electrons": 0}], "unpaired_electrons_tried_in_either_method": [0, 2, 4], "starts": {"HSE06": 3, "r²SCAN": 19}, "largest_force_ev_per_angstrom": 0.026, "relaxed_positions_of_atoms_that_moved_over_0.15_angstrom": {"O90": [9.82, 10.61, 1.55], "O107": [7.52, 9.48, 10.07], "Co113": [9.31, 10.17, 10.11]}}, {"charge": "0", "unpaired_electrons": 1, "carriers": "on or beside the defect", "lowest_of_the_charges_tried_at_fermi_levels": "above 4.29 eV", "formation_energy_in_r2scan_ev": 3.2, "bonds_of_the_added_Co": "O at 1.96, O at 1.97, O at 2.21, Al at 2.37 Å", "atoms_with_most_spin": [{"atom": "Co113", "spin": 1.28}], "other_minima": [{"uncorrected_energy_over_this_in_hse06_ev": 0.22, "unpaired_electrons": 1}, {"uncorrected_energy_over_this_in_hse06_ev": 0.5, "unpaired_electrons": 3}], "unpaired_electrons_tried_in_either_method": [1, 3], "starts": {"HSE06": 3, "r²SCAN": 14}, "largest_force_ev_per_angstrom": 0.038, "relaxed_positions_of_atoms_that_moved_over_0.15_angstrom": {"O101": [8.97, 7.65, 1.41], "Co113": [9.29, 10.2, 10.06]}}]}